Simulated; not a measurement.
{"formula": "EuOBr", "space_group": "P4/nmm", "property": "plasma frequency and Fermi velocity", "method": {"name": "r²SCAN+rVV10", "program": "The DFT code and BoltzTraP2 26.3.1", "known_error": "In our tests on 28 metals, its plasma frequencies missed the measured ones by 13% in the median and were mostly too high, most of all in the magnets Fe and FeSn, at 1.7 and 2.6 times the measured."}, "notes": ["BoltzTraP2 interpolated the bands from 2601 irreducible k-points. The sums over the Fermi surface are at 300 K, without spin–orbit coupling. The plasma frequency is Drude's, unscreened. All electrons are taken to have one mean free path λ, which isn't calculated. Correlations that make electrons heavier are left out.", "These are the figures of the magnetic order that is given, and can change much with that order.", "The remaining notes are on the crystal's structure and ground state.", "r²SCAN can make the volume of a compound of divalent Eu 5% too small. It also binds trivalent Eu too weakly, by about 0.6 eV for each Eu atom beyond its usual error, in our test against measurement."], "caution": "Some of these results are doubtful; see the notes after them.", "values": {"plasma_frequency_eV": 0.4, "rms_fermi_velocity_1e5_m_per_s": 0.77, "resistivity_times_mean_free_path_1e-16_ohm_m2": 261, "lowest_plasma_frequency_eV": 0.14, "highest_plasma_frequency_eV": 0.49, "resistivity_times_mean_free_path_along_best_axis_1e-16_ohm_m2": 181, "resistivity_times_mean_free_path_along_worst_axis_1e-16_ohm_m2": null, "spin_polarisation_of_current_percent": 100}, "structure": {"origin_choice": 2, "cell": {"a": 3.898, "c": 8.072}, "sites": [["Eu", "2c", 0.25, 0.25, 0.1483], ["O", "2a", 0.75, 0.25, 0], ["Br", "2c", 0.25, 0.25, 0.656]], "relaxed_in": "r²SCAN+rVV10", "starting_structure": "a measured one from the Crystallography Open Database"}, "ground_state": {"method": "r²SCAN+rVV10", "program": "dft", "energy_above_hull_meV_per_atom": 0, "magnetic_order": "ferromagnetic", "kind_of_order_is_decided_in_this_method": false}, "notes_on_the_results": {"notes": ["The plasma frequency is 0.49 eV in the ab plane and 0.14 along c, with a root mean square of 0.40.", "The resistivity times λ is 181 × 10⁻¹⁶ Ω m² in the ab plane and 2200 along c, with a harmonic mean of 261. A product of over 999 isn't given as a value, since it is only rough, and the k-mesh's noise can make it far too low.", "The mean plasma frequency is 0.40 eV for the majority spin and 0.00 eV for the minority spin, which add in squares. In these sums the two spins have 0.21 and 0.00 states per eV and atom. With one relaxation time, the current's spin polarisation is 100%, in favour of the majority spin.", "A plasma frequency under 0.2 eV may be mostly the k-mesh's noise.", "r²SCAN+rVV10 puts europium's filled 4f states too high, so the real crystal may be a semiconductor, with no Fermi surface.", "In this method it has few carriers, whose number rests on a slight overlap of the bands, so these figures are only rough.", "The remaining notes are on the crystal's structure and ground state.", "Its Eu has a moment of about 6 μB, which marks it as trivalent, or nearly so. The real trivalent ion has no moment in its ground state, since its orbital moment, which is left out here, cancels its spin. r²SCAN+rVV10 also puts its one empty majority-spin 4f level at or just above the Fermi level, which closes any real gap or makes it far too narrow.", "The magnetic order is undecided, since the lowest states are too close to rank with confidence.", "r²SCAN puts europium's filled 4f states too high, which often closes a gap, and then makes its magnetic order unreliable. In that functional the crystal's electrons nearly fill whole bands, so the real one may well be a semiconductor.", "r²SCAN+rVV10 can choose the wrong magnetic order in a metal."]}, "run_times": {"this_property": ["r²SCAN+rVV10 single point with band energies, 13 runs (6 atoms, 1,024 k-points, spin-polarised): from 9 s (bands at 320 k-points) to 22 s (bands at 650 k-points) on 16 vCPUs (AMD EPYC), summing to 3.4 min.", "BoltzTraP2, band interpolation and Boltzmann transport, 5 runs (6 atoms, 8 bands): from 4 s (72 irreducible k-points) to 59 s (2,601 irreducible k-points) on 4 vCPUs (AMD EPYC), summing to 84 s.", "Together these used 60 vCPU-minutes."]}}